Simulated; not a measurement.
{"formula": "NiAuZn3", "space_group": "P2_1/m", "property": "electric field gradients and quadrupole couplings", "method": {"name": "r²SCAN", "program": "our DFT code", "known_error": "These runs use's own PAW data, which differ from the ground state's."}, "notes": ["The gradients are for atoms at rest. Vzz is the tensor's principal value of largest size. A coupling is the size of eQVzz/h, for the isotope's tabulated quadrupole moment Q (Stone, IAEA, INDC(NDS)-0833, 2021). A site's number counts its element's sites in the structure's order.", "Spin–orbit coupling is left out, which can move the gradients at and beside Au. In our tests it moved some heavy elements' by next to nothing, and Bi's in Bi₂Se₃ by over half."], "caution": "Some of these results are doubtful; see the notes after them.", "values": {"sites": {"Ni": {"Vzz_1e21_V_per_m2": -1.54, "asymmetry": 0.6, "isotope": "61Ni", "quadrupole_coupling_size_MHz": 6.03, "highest_NQR_line_MHz": 3.19}, "Au": {"Vzz_1e21_V_per_m2": -4.66, "asymmetry": 0.52, "Vzz_axis": "at 75° to its shortest bond (to Zn)", "isotope": "197Au", "quadrupole_coupling_size_MHz": 61.7, "highest_NQR_line_MHz": 32.2}, "Zn1": {"Vzz_1e21_V_per_m2": 2.8, "asymmetry": 0.37, "isotope": "67Zn", "quadrupole_coupling_size_MHz": 8.27, "highest_NQR_line_MHz": 2.42}, "Zn2": {"Vzz_1e21_V_per_m2": -2.57, "asymmetry": 0.67, "isotope": "67Zn", "quadrupole_coupling_size_MHz": 7.57, "highest_NQR_line_MHz": 2.11}, "Zn3": {"Vzz_1e21_V_per_m2": -3.13, "asymmetry": 0.69, "isotope": "67Zn", "quadrupole_coupling_size_MHz": 9.23, "highest_NQR_line_MHz": 2.57}}}, "structure": {"cell": {"a": 5.959, "b": 3.708, "c": 6.24, "beta": 93.87}, "sites": [["Ni", "2e", 0.237, 0.25, 0.2781], ["Au", "2e", 0.6685, 0.25, 0.0573], ["Zn", "2e", 0.0339, 0.25, 0.8465], ["Zn", "2e", 0.4693, 0.25, 0.6499], ["Zn", "2e", 0.8518, 0.25, 0.459]], "relaxed_in": "r²SCAN", "starting_structure": "a calculated one from the Alexandria database"}, "ground_state": {"method": "r²SCAN", "program": "our DFT code", "energy_above_hull_meV_per_atom": 60, "magnetic_order": "none"}, "notes_on_the_results": {"notes": ["By Löwdin's projections in our DFT code, Au's d orbitals hold 9.76 electrons, and dxy + dx²−y² − (dxz + dyz)/2 − dz² is −0.01, with z along the axis of Vzz. These counts move charge from anions to cations, so they compare only between sites with like neighbours, and to about 0.03 electron. A positive imbalance makes Vzz more positive, but uneven p orbitals, which aren't counted, often outweigh it.", "The gradient at Au is less sure than the known error says. Those of linear gold(I) were 11 to 38% too small, and those of square-planar gold(III) up to 1.9 mm/s off, most of all where the measured one is near zero.", "The gradient at Ni is less sure than the known error says. In our repeats of gradients over 0.3 × 10²¹ V/m² that passed our other checks, our DFT code's and VASP's sizes differed by over a quarter at 17 of 48 sites of Ni, against 4% of the sites of most other elements.", "At Ni, Zn1, Zn2 and Zn3, a coarser mesh of k-points may change the gradient by up to a quarter, or by 0.04 × 10²¹ V/m² where it is small."]}, "run_times": {"this_property": ["Our DFT code, r²SCAN single point with electric field gradients (10 atoms, 2,730 k-points): 30 s on 16 vCPUs (Intel Xeon).", "Our DFT code, r²SCAN single point with electric field gradients on a coarser k-mesh as a check (10 atoms, 1,320 k-points): 65 s on 4 vCPUs (Intel Xeon).", "Our DFT code, r²SCAN single point (10 atoms, 630 k-points): 34 s on 16 vCPUs (Intel Xeon).", "Together these used 21 vCPU-minutes."]}}